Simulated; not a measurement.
{"formula": "K3Mg2US6", "space_group": "C2/m", "property": "refractive index and optical absorption", "method": {"name": "r²SCAN by independent particles, moved to HSE06's gap, without excitons, local fields, phonons or spin–orbit coupling", "program": "dft", "known_error": "We have no test on magnets, and in our tests on 54 other crystals with direct gaps over 1.2 eV, it missed the refractive index measured below the gap by 3% on average."}, "notes": ["In a magnet one shift for all transitions is crude, and those within an ion's own shell, which colour many such crystals, are missing. With uranium, spin–orbit coupling could lower the edge by anything from almost nothing to about 1.2 eV, and no value from this spectrum is corrected for that. If p, d or f levels of uranium form a band edge, spin–orbit coupling mixes them, which can brighten a weak or forbidden transition, though not one that parity forbids, and can shrink the spread between polarisations. r²SCAN misplaces the f levels of uranium, so the transitions from or to them are unreliable.", "Spin–orbit coupling, which is left out, splits a partly filled f shell, and may change the gap and this spectrum markedly.", "The onsets share the error of HSE06's gap. We have no test on such magnets, and in our tests on four magnetic dioxides of actinides HSE06 missed the measured gap by 0.3 eV on average.", "Coordinates of k are in the reciprocal axes of the conventional cell.", "The remaining notes are on the crystal's structure and ground state.", "A partly filled 5f shell has several states in r²SCAN, and a calculation can end in one that is up to 0.1 eV per atom above the lowest, with another gap and another ranking of the magnetic orders.", "The ground state's moments on uranium are the spins alone, without the orbital moments that spin–orbit coupling brings. The real moments on uranium, and their order, may be quite different, or they may vanish.", "r²SCAN puts the filled 5f levels of uranium too high and the empty ones too low, so the real gap may be much wider than r²SCAN's.", "With spin–orbit coupling a gap in r²SCAN is usually too narrow, so it needn't be nearer the real one than the gap without.", "r²SCAN can choose the wrong magnetic order, or give one to a crystal that really has none."], "caution": "The crystal's structure or ground state is in some doubt; see the notes after the results.", "values": {"refractive_index_at_long_wavelengths": 2.12, "electronic_permittivity": 4.47, "refractive_index_at_589_nm": 2.21, "refractive_index_at_589_nm_by_polarisation": {"perpendicular to the ab plane": 2.12, "along b": 2.25, "along a": 2.25}, "birefringence_at_long_wavelengths": 0.093, "birefringence_at_589_nm": 0.122, "abbe_number": 16, "onset_of_direct_absorption_at_1_per_μm_eV": 3.57, "onset_above_band_gap_eV": 0.75, "onset_of_direct_absorption_at_10_per_μm_eV": 3.86, "direct_absorption_at_589_nm_per_μm": 0, "efficiency_of_an_ideal_solar_cell_0.5_μm_thick_by_direct_absorption_percent": 1.7}, "structure": {"cell": {"a": 6.729, "b": 11.659, "c": 7.631, "beta": 107.04}, "sites": [["K", "2a", 0, 0, 0], ["K", "4g", 0, 0.3305, 0], ["Mg", "4h", 0, 0.1664, 0.5], ["U", "2d", 0, 0.5, 0.5], ["S", "4i", 0.2355, 0, 0.6963], ["S", "8j", 0.2304, 0.3349, 0.6954]], "relaxed_in": "r²SCAN", "starting_structure": "a calculated one from the Alexandria database"}, "ground_state": {"method": "r²SCAN", "program": "dft", "energy_above_hull_meV_per_atom": 4, "magnetic_order": "ferromagnetic", "kind_of_order_is_decided_in_this_method": false}, "notes_on_the_results": {"notes": ["Every transition is moved up by 1.39 eV, which makes the least direct gap 2.94 eV, as in HSE06. The band gap in HSE06 is 2.82 eV, and without phonons nothing is absorbed between the two.", "The transition across r²SCAN's least direct gap, at the zone-boundary point k = (0, 0, 0.5), is forbidden or nearly so: its Kane energy 2|p|²/m is under 0.01 eV. The first transition at that point whose mean Kane energy is 1 eV or more lies 2.23 eV higher.", "Direct absorption that is under 1 per μm, but can still matter in a thick piece, begins at the least direct gap of 2.94 eV.", "Some polarisation reaches 1 per μm at 3.55 eV, and at 3.73 eV all of them do, a spread of 0.18 eV. The first polarisation lies along b and the last perpendicular to the ab plane, 90° apart.", "Up to 10 eV, the mean ε₂, smoothed by 0.1 eV, has peaks of 4.1 at 4.1 eV, 3.4 at 4.8 eV, 5.4 at 6.7 eV and 6.2 at 8.4 eV.", "Sunlight (AM1.5G) offers 3.0 mA/cm² above the band gap of 2.82 eV, of which a film 500 nm thick on a mirror, with no reflection at its front, absorbs 0.7 by direct transitions. With only the radiative loss of a perfect absorber with that gap, a film's efficiency would be 1.7%.", "The remaining notes are on the crystal's structure and ground state.", "The magnetic order is undecided, since the lowest states are too close to rank with confidence."]}, "run_times": {"this_property": ["HSE06 single point with band energies, 2 runs (12 atoms, 3×3×3 k-mesh, bands at 9 k-points, spin-polarised): 2.9 to 3.5 min each on 16 vCPUs (Intel Xeon).", "PBEsol+U single point, 2 runs (12 atoms, 12 k-points, spin-polarised): 9 to 15 s each on 4 vCPUs (Intel Xeon).", "PBEsol+U search for the lowest filling of the orbitals (12 atoms, 12 k-points, spin-polarised, light settings): 61 s on 4 vCPUs (Intel Xeon).", "r²SCAN single point with independent-particle optics, 2 runs (12 atoms, 180 k-points, spin-polarised): 48 s (1 k-point for the optics, 33 empty bands) and 7.0 min (65 empty bands, k·p interpolation between the k-points) on 16 vCPUs (Intel Xeon).", "Together these used 3.9 vCPU-hours."]}}